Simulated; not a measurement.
{"formula": "V3O5", "space_group": "P-1", "property": "lattice thermal conductivity", "of": {"temperature_K": 300}, "method": {"name": "the phonons' Boltzmann equation with three-phonon, four-phonon and isotope scattering but none by spins, and wave-like tunnelling between branches, on forces from r²SCAN+U", "program": "The DFT code, phono3py 4.13 and FourPhonon 1.3, with our own scripts for the force constants", "known_error": "Our test against measurement left out runs that failed such a check."}, "notes": ["The forces are those of the ferromagnetic state that was calculated, at 0 K. Heat that the spins carry is left out, and so is their scattering of phonons. That scattering would lower the lattice's part, above all where the spins are disordered. In our test at 300 K, MnF₂, MnO and MnTe, and NiO and Fe₂O₃ with a U, came out at 0.7 to 1.4 times their measured conductivities, but Cr₂O₃ at 3.4 times.", "An element's sites are numbered in the order in which the structure lists them.", "Wavevectors q are in the reciprocal axes of the conventional cell.", "The remaining notes are on the crystal's structure and ground state.", "In our tests on oxides, the gap in r²SCAN with a U missed measured ones by 0.5 eV on average, and was about as often too wide as too narrow.", "r²SCAN+U can choose the wrong magnetic order, or give one to a crystal that really has none.", "With a U, an order of the d orbitals can distort a crystal far more than it really does."], "caution": "Some of these results are doubtful; see the notes after them.", "values": {"conductivity_W_per_m_K": null}, "structure": {"cell": {"a": 5.086, "b": 5.62, "c": 6.948, "alpha": 108.93, "beta": 90.8, "gamma": 116.69}, "sites": [["V", "1a", 0, 0, 0], ["V", "1b", 0, 0, 0.5], ["V", "2i", 0.3618, 0.733, 0.2758], ["V", "2i", 0.3721, 0.738, 0.7769], ["O", "2i", 0.0502, 0.3957, 0.1647], ["O", "2i", 0.1926, 0.9921, 0.2485], ["O", "2i", 0.2673, 0.8333, 0.5516], ["O", "2i", 0.3471, 0.3728, 0.6613], ["O", "2i", 0.4168, 0.1532, 0.939]], "relaxed_in": "r²SCAN+U (U = 1 eV on V)", "starting_structure": "a calculated one from the Materials Project"}, "ground_state": {"method": "r²SCAN+U", "program": "dft", "energy_above_hull_meV_per_atom": 0, "magnetic_order": "ferromagnetic"}, "notes_on_the_results": {"notes": ["The conductivity isn't settled, since the fitted force constants miss the cubic forces by 32.3%, where the limit is 25%. That is a failure of the fit, which in a magnet or a metal can come of the electrons changing their state as the atoms move.", "The solution itself came to 12.4 W/(m K), as a mean over directions. That and the figures below may be far off, and count as no values. The force constants were fitted to the forces in 70 randomly displaced supercells, with Born charges found by perturbation theory with PBEsol+U, on the crystal as relaxed in that, with a U of 2.4 eV on V.", "By direction, the solution came to 12.5 W/(m K) along a, 12.1 along b and 13.3 along c, and its principal values are 10.9, 12.5 and 13.7. The lowest lies 27° from the normal to a and c.", "The heat capacity is 3.01 MJ/(m³ K). In displacements as large as classical thermal motion's, the cubic forces are 16% of the harmonic ones. The strongest bonds set that figure, which says little of a loosely held atom. Over all the modes, most of which carry little heat, the phonons' widths are on average 1.2% of their frequencies. Four-phonon collisions make 3% of the scattering of those that carry the heat.", "Half of the heat is carried by phonons below 96 cm⁻¹, and nine tenths below 241, in a spectrum that reaches 725. Half is carried by free paths of over 44 nm, in modes that hold 0.90% of the heat capacity. Half is carried by phonons that are faster than 4.2 km/s, and half by those that live longer than 9.0 ps. These medians follow whichever modes still carry the heat, so more scattering can raise them.", "By frequency, in steps of 50 cm⁻¹ from zero, the shares of the heat are 15, 38, 24, 9, 6, 4 and 2%, with 3% above 350. By branch, counted from the lowest at each wavevector, the first 6 carry 26, 24, 26, 3, 4 and 1%, and the other 42 together 16%.", "These are the 8 modes with the largest shares of the heat on this mesh of 441 wavevectors, each with its number of equivalent wavevectors, its frequency, speed and lifetime, and their joint share: branch 3 at q = (0, 0, 1/7), ×2, 62 cm⁻¹, 8.3 km/s, 33 ps, 3.4%; branch 3 at q = (0, 1/7, −1/7), ×2, 80 cm⁻¹, 7.5 km/s, 27 ps, 2.8%; branch 3 at q = (1/9, 0, 0), ×2, 70 cm⁻¹, 8.2 km/s, 21 ps, 2.4%; branch 3 at q = (1/9, −1/7, 0), ×2, 82 cm⁻¹, 8.3 km/s, 16 ps, 2.1%; branch 2 at q = (0, 0, 1/7), ×2, 33 cm⁻¹, 4.4 km/s, 52 ps, 1.5%; branch 2 at q = (1/9, 0, 0), ×2, 37 cm⁻¹, 4.5 km/s, 40 ps, 1.4%; branch 1 at q = (1/9, −1/7, 0), ×2, 40 cm⁻¹, 4.2 km/s, 42 ps, 1.4%; branch 1 at q = (1/9, −1/7, 1/7), ×2, 43 cm⁻¹, 3.9 km/s, 54 ps, 1.4%. The modes nearest Γ also stand for the longer waves that the mesh misses, so their shares, and those of the lowest frequencies, depend on the mesh.", "It would be 3% higher without four-phonon scattering, the same with one isotope of each element, and the same by relaxation times. Tunnelling between modes gives 4% of it, or 0.55 W/(m K), which is left out of the shares of the heat above. Our own correction for the longest sound waves, which phono3py's mesh samples poorly, gives 15% of the conductivity. In grains of 100 nm, whose walls scatter every phonon, it is 8.07 W/(m K), or 65% as much. Of the heat in those grains, tunnelling aside, half is carried below 122 cm⁻¹ and nine tenths below 280, and the lowest three branches carry 65%. With the bulk crystal's tunnelling, the conductivity within such a grain is 8.31 W/(m K) along a, 7.80 along b and 8.53 along c. Tunnelling isn't calculated again for the mean values without four-phonon scattering, with one isotope of each element and in grains, but is held at 0.55 W/(m K).", "By the fitted force constants, the lowest optical mode at Γ is 175 cm⁻¹, with 72% of its kinetic energy on V (39% on V4 and 33% on V3) and 28% on O (11% on O1); and the lowest mode of the waves that double the cell, at q = (0, 1/2, 0), is 92 cm⁻¹, moving the atoms mostly along c, with 74% of its kinetic energy on V (24% on V3 and 20% on V4) and 26% on O.", "A separate calculation of its harmonic spectrum, by frozen waves, found no imaginary mode at its own wavevectors.", "The remaining notes are on the crystal's structure and ground state.", "The crystal's relaxation began in space group C2/c with 16 atoms in the primitive cell, and didn't keep that symmetry.", "The gap depends on the magnetic order: on the k-points of the final runs in r²SCAN+U, an order with opposed spins at +9.7 meV per V has a gap about 0.3 eV wider than the given order's."]}, "run_times": {"this_property": ["Drawing of randomly displaced supercells: 5 s on 4 vCPUs (AMD EPYC).", "r²SCAN+U single point, 51 runs (spin-polarised): from 61 s (96 atoms, 2×2×2 k-mesh) to 16 min (160 atoms, 6 k-points) on 16 vCPUs, summing to 4.0 h.", "r²SCAN+U single point, 20 runs (spin-polarised): from 6 s (96 atoms, 12 k-points) to 17 s (128 atoms, 6 k-points) on one H100 GPU, summing to 3.1 min.", "r²SCAN+U single point, 3 runs (96 atoms, spin-polarised): from 3.0 min (6 k-points) to 17 min (2×2×2 k-mesh) on 4 vCPUs, summing to 23 min.", "PBEsol+U single point, 3 runs (spin-polarised): from 31 s to 51 s (both of those: 32 atoms, 32 k-points) on 4 vCPUs (Intel Xeon 6975P-C), summing to 2.1 min.", "PBEsol+U single point, 2 runs (32 atoms, spin-polarised): 4 s (120 k-points) and 5 s (144 k-points) on one H100 GPU.", "PBEsol+U search for the lowest filling of the orbitals (32 atoms, 12 k-points, spin-polarised, light settings): 2.9 min on 4 vCPUs (AMD EPYC 9R45).", "PBEsol+U relaxation (32 atoms, 60 k-points, spin-polarised, 9 steps): 5.4 min on 4 vCPUs (Intel Xeon Platinum 8488C).", "PBEsol+U single point with band energies (16 atoms, 280 k-points, bands at 437 k-points, spin-polarised): 28 s on 16 vCPUs (AMD EPYC).", "PBEsol+U single point with band energies, 2 runs (16 atoms, 280 k-points, spin-polarised): 4 s (bands at 60 k-points) and 4 s (bands at 61 k-points) on one H100 GPU.", "PBEsol+U DFPT permittivity and Born charges with their ground state (16 atoms, 280 k-points, 384-point k-mesh for the field's response in a reduced basis, spin-polarised): 6.1 min on one H100 GPU.", "phono3py and FourPhonon, phonon Boltzmann transport with three-phonon scattering and randomly sampled four-phonon processes, after a fit of force constants to given forces (16 atoms, 441 three-phonon q-points): 8.8 min on 16 vCPUs (Intel Xeon).", "Together these used 69 vCPU-hours and 9.5 min of an H100."]}}